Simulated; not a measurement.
{"formula": "UH4I5", "space_group": "I4", "property": "band gap", "method": {"name": "HSE06, without phonons or spin–orbit coupling", "program": "dft", "known_error": "We have no test on such magnets, and in our tests on four magnetic dioxides of actinides HSE06 missed the measured gap by 0.3 eV on average."}, "notes": ["Whether the gap is direct is judged in the zone of the magnetic cell, which is twice as large as the crystal's primitive cell and folds its bands.", "Spin–orbit coupling, which is left out, splits a partly filled f shell, and may change this gap markedly.", "The remaining notes are on the crystal's structure and ground state.", "A partly filled 5f shell has several states in r²SCAN, and a calculation can end in one that is up to 0.1 eV per atom above the lowest, with another gap and another ranking of the magnetic orders.", "The ground state's moments on uranium are the spins alone, without the orbital moments that spin–orbit coupling brings. The real moments on uranium, and their order, may be quite different, or they may vanish.", "r²SCAN puts the filled 5f levels of uranium too high and the empty ones too low, so the real gap may be much wider than r²SCAN's, as it was by 1.5 to 2 eV in our tests of three dioxides.", "r²SCAN+rVV10 can choose the wrong magnetic order, or give one to a crystal that really has none."], "structure": {"cell": {"a": 10.753, "c": 6.085}, "sites": [["U", "2a", 0, 0, 0], ["H", "8c", 0.0118, 0.4675, 0.2479], ["I", "2a", 0, 0, 0.4998], ["I", "8c", 0.1283, 0.2338, 0.9994]], "relaxed_in": "r²SCAN+rVV10", "starting_structure": "a calculated one from the Alexandria database"}, "values": {"band_gap_eV": 1.57, "gap_type": "indirect", "least_direct_gap_eV": 1.63, "band_gap_with_spin_orbit_eV": null}, "ground_state": {"method": "r²SCAN+rVV10", "program": "dft", "energy_above_hull_meV_per_atom": 64, "band_gap_eV": 0.76, "band_gap_with_spin_orbit_eV": 0.7, "magnetic_order": "antiferromagnetic"}, "notes_on_the_results": {"notes": ["HSE06 with spin–orbit coupling isn't set up here for magnets. The change that the coupling makes in r²SCAN+rVV10 would leave a gap of 1.51 eV, but what it does to this partly filled shell there needn't hold in HSE06."]}, "run_times": {"this_property": ["HSE06 single point with band energies, 2 runs (20 atoms, 12 k-points, bands at 5 k-points, spin-polarised): 32 min to 1.8 h each on 32 vCPUs (Intel Xeon).", "PBEsol+U single point, 2 runs (20 atoms, 8 k-points, spin-polarised): 55 s to 2.4 min each on 4 vCPUs (Intel Xeon).", "PBEsol+U single point (20 atoms, 8 k-points, spin-polarised): 7.0 min on 16 vCPUs (Intel Xeon).", "PBEsol+U search for the lowest filling of the orbitals (20 atoms, 8 k-points, spin-polarised, light settings): 13 min on 4 vCPUs (Intel Xeon).", "Together these used 77 vCPU-hours."]}}